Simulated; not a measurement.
{"formula": "K3GaF6", "space_group": "R-3", "property": "effective masses", "method": {"name": "r²SCAN without spin–orbit coupling or phonons, as the bare bands' conductivity masses, averaged over each edge's carriers at 300 K", "program": "The DFT code and BoltzTraP2 26.3.1", "known_error": "We have no test on bands as narrow as its holes', whose masses depend strongly on the functional, and whose real carriers often hop as small polarons, while in our tests the electrons' masses of 12 semiconductors were 8% off HSE06's."}, "notes": ["A carrier's mass is the harmonic mean over directions.", "The distance to the next band is the least at one k-point, among the states within 0.1 eV of the edge.", "Coordinates of k are in the reciprocal axes of the conventional cell.", "The remaining notes are on the crystal's structure and ground state.", "The gap of a halide in r²SCAN is typically 25 to 35% too narrow, by our tests."], "structure": {"cell": {"a": 6.229, "c": 14.44}, "sites": [["K", "3a", 0, 0, 0], ["K", "6c", 0, 0, 0.259], ["Ga", "3b", 0, 0, 0.5], ["F", "18f", 0.0606, 0.4516, 0.2426]], "relaxed_in": "r²SCAN", "starting_structure": "a calculated one from the Open Quantum Materials Database"}, "values": {"electron_mass_mₑ": 0.56, "electron_masses_by_direction_mₑ": {"in the ab plane": 0.57, "along c": 0.56}, "electron_density_of_states_mass_mₑ": 0.56, "effective_density_of_conduction_states_at_300_K_per_cm3": 1e+19, "conduction_bottom_at": "Γ", "distance_to_the_next_conduction_band_eV": 3.51, "hole_mass_mₑ": 26, "hole_masses_by_direction_mₑ": {"in the ab plane": 25, "along c": 29}, "hole_density_of_states_mass_mₑ": 26, "effective_density_of_valence_states_at_300_K_per_cm3": 3.3e+21, "valence_top_at": "zone-boundary point k = (0.5, 0, 0.5)", "distance_to_the_next_valence_band_eV": 0.0}, "ground_state": {"method": "r²SCAN", "program": "dft", "energy_above_hull_meV_per_atom": 0, "magnetic_order": "none"}, "run_times": {"this_property": ["r²SCAN single point with band energies, 2 runs (10 atoms, 4×4×4 k-mesh): 11 s (bands at 94 k-points) and 27 s (bands at 60 k-points) on 4 vCPUs (Intel Xeon).", "r²SCAN single point with band energies, 3 runs (10 atoms, 4×4×4 k-mesh): from 11 s (bands at 213 k-points) to 12 s (bands at 320 k-points) on 16 vCPUs (Intel Xeon), summing to 34 s.", "BoltzTraP2, band interpolation and Boltzmann transport (10 atoms, 9 bands, 327 irreducible k-points): 8 s on 4 vCPUs (Intel Xeon).", "Together these used 12 vCPU-minutes."]}}